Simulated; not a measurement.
{"formula": "Mg2V2O7", "space_group": "P2_1/c", "property": "doping limits", "method": {"name": "r²SCAN supercells of the charged native defects, at one k-point, corrected for their size, and set against HSE06's band edges", "program": "VASP 6.6.1, with our DFT code for the band edges and the permittivity, and pydefect 0.10.1 for the correction", "known_error": "Where two crystals' limits differed by 0.75 eV or more, the one with the lower value had reached the higher measured carrier density in 26 of 26 p-type pairs, mostly against three oxides, and 36 of 47 n-type ones, and in wide gaps the limits can be too hopeful by 0.7 eV or more."}, "notes": ["The limits are from vacancies of Mg, V and O; the vacancy of a whole V₂O₇ ion; interstitial Mg, V and O; the antisites O on Mg, O on V, Mg on O, V on O, V on Mg and Mg on V. Of the sites of O, only three were calculated. Net charges are in brackets, with any spin. With its electrons paired, each is taken at its usual charges, or, if it has none, at growing charges of both signs, up to one that is too great for it, and beyond 4 only as far as its ions' full charges lead. Unpaired electrons are tried where one of those states has a level for them. A listed state needn't be the defect's stable one anywhere in the gap, and at a high charge may include carriers that the host traps beside it. No molecular ion was calculated as an interstitial. The supercell has 88 atoms, and its images lie 10.5 Å apart. There, at one mean-value k-point, away from Γ, VASP relaxed 141 defect structures with PBEsol, and then, with r²SCAN, each defect's best at each charge that it held. A relaxation stops, often at its first step in the second functional, once it is predicted to gain under 4 meV more in the first or 8 meV in the second, and that gain is counted. One that runs out of steps may have up to 50 meV left. The size correction (after Kumagai and Oba) uses a static permittivity of 7.2 to 9.2 by axis.", "A limit is the Fermi level at which the first of these native defects costs nothing, and says nothing of whether a dopant dissolves or is shallow.", "Aligned by the mean electrostatic potential, HSE06's valence-band top lies 0.71 eV below r²SCAN's, and its conduction-band bottom 0.55 eV above r²SCAN's, whose gap is 3.52 eV with the supercell's settings. HSE06 can make a gap this wide too narrow, and both limits too hopeful. In our tests the limits were up to 0.7 eV too hopeful in main-group oxides and nitrides, and the gaps fell shortest in salts, while those of titanates and a tantalate were about right. The chemical potentials are bounded by the crystal's competing phases, calculated in our DFT code with r²SCAN at 0 K, and by O₂ at 1000 K and 1 bar, with free energies from CODATA and the NIST-JANAF tables. Any lower form of its own formula is ignored.", "The remaining notes are on the crystal's structure and ground state.", "In our tests on thirteen oxides of pentavalent V, the gap in r²SCAN was from 13% narrower than the measured one to 30% wider, and more often wider."], "caution": "Some of these results are doubtful; see the notes after them.", "values": {"host_band_gap_eV": 4.78, "p_type_limit_above_valence_band_eV": 1.5, "n_type_limit_below_conduction_band_eV": 0.42, "growth_for_these_limits": "the best for each doping", "are_only_lower_bounds": true}, "structure": {"cell": {"a": 6.602, "b": 8.388, "c": 9.457, "beta": 100.71}, "sites": [["Mg", "4e", 0.1469, 0.1215, 0.4637], ["Mg", "4e", 0.3077, 0.1105, 0.1811], ["V", "4e", 0.1931, 0.02, 0.8143], ["V", "4e", 0.3595, 0.7419, 0.0308], ["O", "4e", 0.0288, 0.0781, 0.2472], ["O", "4e", 0.149, 0.6216, 0.9956], ["O", "4e", 0.1718, 0.1309, 0.9598], ["O", "4e", 0.2519, 0.1406, 0.6845], ["O", "4e", 0.3226, 0.6278, 0.652], ["O", "4e", 0.3917, 0.6297, 0.3767], ["O", "4e", 0.4295, 0.1307, 0.399]], "relaxed_in": "r²SCAN", "starting_structure": "a measured one from the Crystallography Open Database"}, "ground_state": {"method": "r²SCAN", "program": "our DFT code", "energy_above_hull_meV_per_atom": 0, "magnetic_order": "none"}, "notes_on_the_results": {"notes": ["p-type limit: 1.50 eV, counted from the valence-band top into the gap. With the Fermi level there, V on Mg (2+, spin 1/2) costs nothing. This is in the growth that favours p-type doping most, with chemical potentials, counted from the elements at 0 K, of −5.20 eV for Mg, −6.25 eV for V and −1.10 eV for O, in equilibrium with O₂ gas at 1000 K and 1 bar and solid Mg₃V₂O₈ from the Materials Project.", "In that growth, with the Fermi level at the valence-band top, the formation energies, in the order in which the donors would pin it, are −2.99 eV for V on Mg (2+, spin 1/2), −2.98 eV for interstitial Mg (2+), −3.86 eV for V on Mg (3+), −4.66 eV for Mg on O (4+), −2.16 eV for the O vacancy (2+), −5.39 eV for V on O (6+, spin 1/2), −2.53 eV for Mg on O (3+, spin 1/2), −4.19 eV for V on O (5+, spin 1), −3.24 eV for interstitial V (4+, spin 1/2), −3.21 eV for the V₂O₇ vacancy (4+), −5.49 eV for V on O (7+), −3.57 eV for interstitial V (5+), −2.71 eV for V on O (4+, spin 3/2), −0.28 eV for interstitial Mg (+, spin 1/2), −0.68 eV for the V₂O₇ vacancy (3+, spin 1/2), 0.33 eV for the O vacancy (+, spin 1/2), 1.66 eV for V on O (3+, spin 2), 1.22 eV for Mg on O (2+), 2.06 eV for V on O (2+, spin 5/2), 4.48 eV for O on Mg (2+, spin 1), 6.95 eV for O on V (3+), 6.84 eV for O on V (2+, spin 1/2), 3.94 eV for Mg on O (+, spin 1/2), 4.93 eV for O on Mg (+, spin 1/2), 6.29 eV for V on O (+, spin 1) and 7.64 eV for O on V (+, spin 1). Where a defect costs more at a greater charge, by these energies it never takes that charge with the Fermi level in the gap. V on Mg (2+, spin 1/2) has 6 O at 1.89 to 1.99 Å, where Mg had 6 O at 2.07 Å.", "n-type limit: 0.42 eV, counted from the conduction-band bottom into the gap. With the Fermi level there, the Mg vacancy (2−) costs nothing. This is in the growth that favours n-type doping most, with chemical potentials, counted from the elements at 0 K, of −4.13 eV for Mg, −3.56 eV for V and −2.17 eV for O, in equilibrium with solid Mg₃V₂O₈ from the Materials Project and solid V₆O₁₁ from the Materials Project.", "In that growth, with the Fermi level at the conduction-band bottom, the formation energies, in the order in which the acceptors would pin it, are −0.83 eV for the Mg vacancy (2−), 0.50 eV for interstitial O (2−), 1.55 eV for Mg on V (3−), 3.96 eV for the V vacancy (5−), 3.91 eV for O on Mg (4−), 4.70 eV for the V vacancy (4−, spin 1/2), 3.94 eV for O on Mg (3−, spin 1/2), 2.63 eV for O on Mg (2−), 2.87 eV for Mg on V (2−, spin 1/2), 6.30 eV for O on V (3−), 2.54 eV for interstitial O (−, spin 1/2), 3.22 eV for the Mg vacancy (−, spin 1/2), 6.93 eV for O on V (2−, spin 1/2), 4.87 eV for O on Mg (−, spin 1/2), 5.13 eV for Mg on O (−, spin 3/2), 5.40 eV for V on O (−, spin 2) and 9.29 eV for O on V (−). Where a defect costs more at a greater charge, by these energies it never takes that charge with the Fermi level in the gap. Around the Mg vacancy (2−), its 6 nearest O (at first 2.02 to 2.16 Å away) move about 0.15 Å outwards.", "O on Mg (4+) and O on Mg (3+) are left out, since each doesn't hold that charge here, and takes electrons from the valence band or from distant atoms. O on V (5−), O on V (4−), Mg on O (2−), V on O (3−) and V on O (2−) are left out, since each doesn't hold that charge here, and gives electrons to the conduction band or to distant atoms. Whether a defect holds a charge was tested only in PBEsol or r²SCAN, so a state that is left out might be held with the Fermi level between r²SCAN's band edge and HSE06's. The n-type limit lies beyond r²SCAN's own band edge, so such a state could pin the Fermi level sooner. A hole or an electron in a wide orbital that is made of a band's own states is taken to move with that band's edge from r²SCAN to HSE06. The formation energies above include that change, which is 0.71 eV for the Mg vacancy (−, spin 1/2) and 0.55 eV for Mg on O (−, spin 3/2).", "A self-trapped electron in the perfect crystal, which isn't counted here, costs nothing with the Fermi level 0.86 eV below the conduction-band bottom, so by this method it pins the Fermi level there first."]}, "run_times": {"this_property": ["Our DFT code, r²SCAN single point (44 atoms, 24 k-points): 8 s on 16 vCPUs (AMD EPYC).", "Our DFT code, HSE06 single point with band energies (44 atoms, 12 k-points, bands at 3 k-points): 3.8 min on 16 vCPUs (AMD EPYC).", "Our DFT code, r²SCAN single point with band energies (44 atoms, 36 k-points, bands at 4 k-points): 12 s on 16 vCPUs (AMD EPYC).", "Our DFT code, r²SCAN DFPT Γ-point phonons, permittivity and Born charges with their ground state (44 atoms, 24 k-points, further k-points of its own for the field's response): 3.5 min on 16 vCPUs (AMD EPYC).", "pydefect, finite-size charge corrections, 197 runs: 2 to 4 s each on 4 vCPUs, summing to 7.6 min.", "Its runs, timed or not, include those on the perfect crystal, and any on an element, but not those behind its hull of competing phases."]}}